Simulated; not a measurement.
{"formula": "Pb2TmSbO6", "space_group": "R-3", "property": "Seebeck coefficient against doping and temperature", "of": {"carriers": "electrons"}, "method": {"name": "Boltzmann equation at a constant relaxation time, on r²SCAN's bands with spin–orbit coupling", "program": "VASP 6.6.1 and BoltzTraP2 26.3.1", "known_error": "In our only tests with gaps over 1 eV in r²SCAN, on three oxides and TiCoSb, whose gaps reach 2.2 eV, it fell short of all 14 measured coefficients, typically by a third."}, "notes": ["The bands are VASP's, with its own PAW files, since our DFT code can't give spin–orbit coupling with the PAW files that we made to hold 4f in the core. So their gap without the coupling can differ from the ground state's.", "BoltzTraP2 interpolated the bands from 321 k-points that symmetry leaves distinct, and misses further points near the edges by about 1 meV.", "Each mass is that of one parabolic band with as many electrons and the same conductivity or Seebeck coefficient.", "The values without an axis are for grains of all orientations side by side.", "While one sign of carrier conducts, the coefficient depends on how the relaxation time changes with energy, and not on its length. The second set of values has scattering in proportion to the density of states, which in doped crystals missed measurements by more, nearly always falling short, and sometimes had the wrong sign.", "The highest power factor is sought among the dopings of 10¹⁷ to 10²¹ per cm³ that give the coefficient the carriers' own sign, and leave the Fermi level within 0.5 eV of the gap.", "Doping only moves the Fermi level in the static crystal's bands, which is crude at 10²¹ per cm³. Phonon drag and polarons are left out, and whether the crystal can be so doped or so heated isn't calculated.", "The remaining notes are on the crystal's structure and ground state.", "Tm is calculated as trivalent, with its 4f electrons held in the core, so their moment and levels are left out. Its PAW file is pslibrary's, regenerated with an added f projector that was set by agreement with VASP.", "Tm's empty 4f level may really lie below the conduction band, and narrow the gap.", "The gap in r²SCAN is usually too narrow, unless a real 4f level lies inside it.", "With spin–orbit coupling a gap in r²SCAN is usually too narrow, so it needn't be nearer the real one than the gap without.", "The ground state's values with spin–orbit coupling are our DFT code's without it, plus the changes that VASP finds in r²SCAN, since our DFT code can't add it with our PAW files that hold 4f electrons in the core."], "caution": "The crystal's structure or ground state is in some doubt; see the notes after the results.", "structure": {"cell": {"a": 5.887, "c": 14.068}, "sites": [["Pb", "6c", 0, 0, 0.2615], ["Tm", "3a", 0, 0, 0], ["Sb", "3b", 0, 0, 0.5], ["O", "18f", 0.0266, 0.4532, 0.2504]], "relaxed_in": "r²SCAN", "starting_structure": "a calculated one from the Materials Project"}, "values": {"net_doping_per_cm3": [1e+18, 1e+19, 1e+20, 1e+21], "seebeck_coefficient_microvolt_per_K": {"300 K": [-498, -303, -128, -34], "600 K": [-591, -394, -205, -67], "900 K": [-647, -450, -256, -98]}, "seebeck_coefficient_with_scattering_by_density_of_states_microvolt_per_K": {"300 K": [-445, -252, -88, -7], "600 K": [-535, -338, -152, -17], "900 K": [-585, -388, -195, -34]}, "seebeck_coefficient_by_axis_microvolt_per_K": {"a": {"300 K": [-498, -302, -128, -33], "600 K": [-590, -393, -204, -64], "900 K": [-645, -447, -254, -92]}, "c": {"300 K": [-499, -303, -128, -36], "600 K": [-592, -395, -206, -72], "900 K": [-651, -453, -260, -105]}}, "conductivity_over_relaxation_time_1e18_per_ohm_m_s": {"300 K": [0.058, 0.58, 5.6, 43], "600 K": [0.054, 0.53, 5.2, 41], "900 K": [0.048, 0.48, 4.7, 37]}, "conductivity_over_relaxation_time_by_axis_1e18_per_ohm_m_s": {"a": {"300 K": [0.054, 0.53, 5.1, 39], "600 K": [0.049, 0.49, 4.8, 37], "900 K": [0.044, 0.44, 4.3, 33]}, "c": {"300 K": [0.067, 0.67, 6.4, 51], "600 K": [0.062, 0.62, 6.0, 49], "900 K": [0.057, 0.57, 5.5, 45]}}, "fermi_level_above_the_conduction_band_bottom_eV": {"300 K": [-0.08, -0.02, 0.06, 0.29], "600 K": [-0.23, -0.11, 0.03, 0.28], "900 K": [-0.4, -0.21, -0.02, 0.25]}, "conductivity_mass_in_electron_masses": {"300 K": [0.49, 0.49, 0.51, 0.66], "600 K": [0.53, 0.53, 0.54, 0.69], "900 K": [0.58, 0.58, 0.6, 0.76]}, "seebeck_mass_in_electron_masses": {"300 K": [1.0, 1.0, 1.1, 1.1], "600 K": [1.1, 1.1, 1.1, 1.1], "900 K": [1.1, 1.1, 1.1, 1.2]}, "highest_power_factor_over_relaxation_time_1e10_W_per_m_K2_s": {"300 K": 9.1, "600 K": 24, "900 K": 40}, "doping_at_that_power_factor_per_cm3": {"300 K": 9e+19, "600 K": 3e+20, "900 K": 4e+20}, "seebeck_coefficient_at_that_power_factor_microvolt_per_K": {"300 K": -135, "600 K": -140, "900 K": -150}}, "ground_state": {"method": "r²SCAN", "program": "our DFT code", "energy_above_hull_meV_per_atom": 24, "magnetic_order_without_4f_moments": "none"}, "notes_on_the_results": {"notes": ["The bands have a gap of 3.09 eV, against a gap of 3.35 eV without spin–orbit coupling. The 4f electrons of Tm are held in the core. That leaves out their moments, which would scatter the carriers, and their levels, which may lie in the gap and trap them.", "Within 0.3 eV of their bottom, the conduction bands have minima at the zone-boundary point k = (0, 0.5, 1) (3 valleys). Here k is in the reciprocal axes of the conventional cell. Valleys with a barrier of under 15 meV between them count as one.", "The remaining notes are on the crystal's structure and ground state.", "Another structure of this formula, one from the Materials Project in space group C2/c, lies 7 meV per atom below the crystal.", "The ground state's band edges weren't searched for again with spin–orbit coupling, so its gap with that may be too wide."]}, "run_times": {"this_property": ["VASP, r²SCAN single point, 2 runs (10 atoms): 78 s (50 k-points, light settings) and 3.5 min (5×5×5 k-mesh) on 4 vCPUs (AMD EPYC).", "VASP, r²SCAN single point with band energies (10 atoms, 4×4×4 k-mesh, bands at 105 k-points): 10 min on 4 vCPUs (AMD EPYC).", "VASP, r²SCAN+SOC single point with band energies, 3 runs (10 atoms, 4×4×4 k-mesh): from 12 min (bands at 60 k-points) to 42 min (bands at 194 k-points) on 16 vCPUs (AMD EPYC), summing to 71 min.", "BoltzTraP2, band interpolation and Boltzmann transport (10 atoms, 14 bands, 321 irreducible k-points): 10 s on 4 vCPUs (Intel Xeon).", "BoltzTraP2, band interpolation and search for valleys (10 atoms, 14 bands, 321 irreducible k-points): 4 s on 4 vCPUs (Intel Xeon).", "Together these used 20 vCPU-hours."]}}